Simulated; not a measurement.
{"formula": "K2NaCo(NO2)6", "space_group": "Fm-3", "property": "phonon spectrum", "method": {"name": "harmonic phonons by finite displacements in r²SCAN+U", "program": "The DFT code for the forces and phonopy 4.13 for the interpolation, with our own scripts for the force constants and sums", "known_error": "In our tests of r²SCAN on insulators without moments, the highest optical frequency at Γ, without any longitudinal shift, was typically 1.3% from the measured one (91 crystals) and the entropy at 298 K 1.2% (62), with nine in ten within about 6 and 4%, but one soft polar mode was 30% too low."}, "notes": ["The force constants are from frozen waves at 3 distinct wavevectors, on a superlattice that is at least 14 Å across.", "The LO–TO splitting is from Born charges and ε∞ found by perturbation theory with r²SCAN+U.", "The optical frequencies at Γ are without the shift of the longitudinal modes.", "The sums over the modes are given whether or not the crystal survives to each temperature, and leave out anharmonicity and thermal expansion.", "An instability between the calculated wavevectors could be missed, as could a weak one to a uniform strain.", "The Debye temperature is that of a Debye spectrum with the same mean frequency, and can lie far from the usual one, which rests on the sound waves.", "The dispersion's lines are in the reciprocal axes of the conventional cell, and run from Γ up to the wave that doubles the primitive cell. A point with * is interpolated, which is least sure for the lowest branches, and can make a real mode imaginary. At ζ = 0 the longitudinal modes have their shift for that direction.", "The remaining notes are on the crystal's structure and ground state.", "In a compound of low-spin Fe, Co or Ni without moments, the gap in r²SCAN+U can be too wide as well as too narrow."], "structure": {"cell": {"a": 10.186}, "sites": [["K", "8c", 0.25, 0.25, 0.25], ["Na", "4a", 0, 0, 0], ["Co", "4b", 0.5, 0.5, 0.5], ["N", "24e", 0.3084, 0, 0], ["O", "48h", 0, 0.1047, 0.2474]], "relaxed_in": "r²SCAN+U (U = 2.3 eV on Co)", "starting_structure": "a calculated one from the Materials Cloud three-dimensional crystals database, as copied in the data set Massive Atomic Diversity"}, "values": {"has_imaginary_modes": false, "highest_frequency_cm-1": 1477, "optical_frequencies_at_gamma_cm-1": [99, 99, 99, 102, 102, 102, 105, 105, 110, 110, 110, 118, 118, 118, 133, 133, 133, 145, 145, 145, 188, 188, 188, 196, 196, 196, 198, 255, 255, 284, 284, 284, 294, 294, 294, 296, 416, 416, 416, 562, 562, 562, 650, 650, 650, 840, 840, 847, 847, 847, 859, 1361, 1361, 1369, 1369, 1369, 1426, 1426, 1426, 1436, 1436, 1436, 1436], "highest_longitudinal_frequency_at_gamma_cm-1": 1469, "frequencies_at_zone_boundary_cm-1": {"L": [58, 58, 78, 78, 98, 99, 106, 106, 106, 107, 107, 108, 117, 117, 120, 120, 122, 122, 135, 142, 151, 151, 156, 169, 186, 186, 194, 194, 195, 196, 260, 260, 278, 278, 289, 289, 289, 291, 294, 418, 418, 425, 563, 563, 564, 650, 650, 650, 840, 840, 848, 848, 852, 857, 1360, 1360, 1369, 1369, 1382, 1429, 1429, 1434, 1436, 1436, 1453, 1460], "X": [70, 72, 76, 80, 94, 94, 97, 98, 99, 104, 105, 106, 114, 122, 126, 126, 130, 130, 137, 142, 145, 152, 160, 162, 175, 183, 188, 188, 195, 205, 256, 268, 276, 279, 286, 286, 287, 289, 294, 419, 421, 426, 562, 563, 564, 650, 651, 651, 838, 843, 847, 850, 850, 857, 1358, 1368, 1368, 1374, 1375, 1417, 1418, 1426, 1434, 1448, 1455, 1477]}, "dispersion_cm-1": {"(ζ, 0, 0)": {"ζ = 0": [0, 0, 0, 99, 99, 99, 102, 102, 102, 105, 105, 110, 110, 113, 118, 118, 133, 133, 133, 143, 145, 145, 156, 188, 188, 188, 196, 196, 198, 201, 255, 255, 284, 284, 289, 294, 294, 294, 296, 416, 416, 422, 562, 562, 562, 650, 650, 650, 840, 840, 847, 847, 850, 859, 1361, 1361, 1369, 1369, 1382, 1426, 1426, 1436, 1436, 1436, 1436, 1469], "ζ = 1/2*": [34, 42, 69, 95, 96, 96, 97, 98, 99, 105, 107, 109, 116, 122, 123, 125, 125, 132, 133, 137, 146, 149, 153, 180, 184, 184, 192, 195, 195, 199, 255, 265, 279, 281, 284, 289, 292, 294, 294, 418, 418, 424, 562, 563, 563, 650, 650, 651, 839, 842, 847, 848, 850, 858, 1359, 1364, 1368, 1371, 1379, 1422, 1424, 1430, 1435, 1442, 1446, 1473], "ζ = 1": [70, 72, 76, 80, 94, 94, 97, 98, 99, 104, 105, 106, 114, 122, 126, 126, 130, 130, 137, 142, 145, 152, 160, 162, 175, 183, 188, 188, 195, 205, 256, 268, 276, 279, 286, 286, 287, 289, 294, 419, 421, 426, 562, 563, 564, 650, 651, 651, 838, 843, 847, 850, 850, 857, 1358, 1368, 1368, 1374, 1375, 1417, 1418, 1426, 1434, 1448, 1455, 1477]}, "(ζ, ζ, 0)": {"ζ = 0": [0, 0, 0, 99, 99, 99, 102, 102, 102, 105, 105, 110, 110, 113, 118, 118, 133, 133, 133, 143, 145, 145, 156, 188, 188, 188, 196, 196, 198, 201, 255, 255, 284, 284, 289, 294, 294, 294, 296, 416, 416, 422, 562, 562, 562, 650, 650, 650, 840, 840, 847, 847, 850, 859, 1361, 1361, 1369, 1369, 1382, 1426, 1426, 1436, 1436, 1436, 1436, 1469], "ζ = 1/2*": [55, 55, 85, 86, 90, 92, 101, 103, 104, 107, 109, 112, 113, 117, 120, 123, 125, 129, 136, 142, 150, 151, 151, 169, 186, 188, 190, 194, 194, 197, 259, 260, 277, 281, 287, 290, 290, 292, 292, 418, 421, 424, 563, 563, 563, 650, 650, 650, 839, 840, 848, 848, 851, 857, 1359, 1360, 1370, 1371, 1380, 1421, 1430, 1432, 1434, 1439, 1455, 1465], "ζ = 1": [70, 72, 76, 80, 94, 94, 97, 98, 99, 104, 105, 106, 114, 122, 126, 126, 130, 130, 137, 142, 145, 152, 160, 162, 175, 183, 188, 188, 195, 205, 256, 268, 276, 279, 286, 286, 287, 289, 294, 419, 421, 426, 562, 563, 564, 650, 651, 651, 838, 843, 847, 850, 850, 857, 1358, 1368, 1368, 1374, 1375, 1417, 1418, 1426, 1434, 1448, 1455, 1477]}, "(ζ, ζ, ζ)": {"ζ = 0": [0, 0, 0, 99, 99, 99, 102, 102, 102, 105, 105, 110, 110, 113, 118, 118, 133, 133, 133, 143, 145, 145, 156, 188, 188, 188, 196, 196, 198, 201, 255, 255, 284, 284, 289, 294, 294, 294, 296, 416, 416, 422, 562, 562, 562, 650, 650, 650, 840, 840, 847, 847, 850, 859, 1361, 1361, 1369, 1369, 1382, 1426, 1426, 1436, 1436, 1436, 1436, 1469], "ζ = 1/4*": [33, 33, 63, 91, 91, 100, 101, 101, 104, 110, 110, 112, 113, 113, 119, 119, 127, 127, 135, 143, 149, 149, 153, 180, 187, 187, 195, 195, 195, 200, 258, 258, 280, 280, 290, 292, 292, 293, 295, 417, 417, 424, 563, 563, 563, 650, 650, 650, 840, 840, 847, 847, 851, 858, 1360, 1360, 1369, 1369, 1382, 1427, 1427, 1435, 1437, 1437, 1443, 1467], "ζ = 1/2": [58, 58, 78, 78, 98, 99, 106, 106, 106, 107, 107, 108, 117, 117, 120, 120, 122, 122, 135, 142, 151, 151, 156, 169, 186, 186, 194, 194, 195, 196, 260, 260, 278, 278, 289, 289, 289, 291, 294, 418, 418, 425, 563, 563, 564, 650, 650, 650, 840, 840, 848, 848, 852, 857, 1360, 1360, 1369, 1369, 1382, 1429, 1429, 1434, 1436, 1436, 1453, 1460]}}, "density_of_states": {"bin_width_cm-1": 100, "percent_of_modes": [10, 35, 14, 0, 5, 5, 5, 0, 9, 0, 0, 0, 0, 8, 11]}, "mean_frequency_cm-1": 505, "mean_frequency_by_element_cm-1": {"K": 106, "Na": 120, "Co": 330, "N": 832, "O": 454}, "debye_temperature_of_the_mean_frequency_K": 968, "widest_gap_cm-1": 499, "branch_groups": [{"branches": 30, "range_cm-1": [0, 205], "kinetic_energy_percent": {"O": 59, "K": 20}}, {"branches": 2, "range_cm-1": [255, 268], "kinetic_energy_percent": {"O": 74, "N": 25}}, {"branches": 7, "range_cm-1": [276, 296], "kinetic_energy_percent": {"O": 75, "N": 21}}, {"branches": 3, "range_cm-1": [416, 426], "kinetic_energy_percent": {"Co": 48, "O": 37, "N": 15}}, {"branches": 3, "range_cm-1": [562, 564], "kinetic_energy_percent": {"N": 82, "O": 18}}, {"branches": 3, "range_cm-1": [650, 651], "kinetic_energy_percent": {"N": 79, "O": 14}}, {"branches": 6, "range_cm-1": [838, 859], "kinetic_energy_percent": {"O": 76, "N": 24}}, {"branches": 5, "range_cm-1": [1358, 1382], "kinetic_energy_percent": {"N": 51, "O": 49}}, {"branches": 7, "range_cm-1": [1417, 1477], "kinetic_energy_percent": {"N": 63, "O": 37}}], "zero_point_energy_meV_per_atom": 93.8, "vibrational_free_energy_meV_per_atom": {"50 K": 94, "100 K": 91, "200 K": 80, "298 K": 61, "600 K": -29, "1000 K": -197}, "vibrational_entropy_J_per_K_mol_atoms": {"50 K": 2.0, "100 K": 6.9, "200 K": 15.2, "298 K": 21.4, "600 K": 34.6, "1000 K": 46.0}, "isochoric_heat_capacity_J_per_K_mol_atoms": {"50 K": 4.5, "100 K": 9.6, "200 K": 14.3, "298 K": 16.7, "600 K": 21.0, "1000 K": 23.1}, "isochoric_specific_heat_at_298_K_J_per_g_K": 0.844, "mean_on_site_force_constant_N_per_m": {"K": 28, "Na": 21, "Co": 489, "N": 778, "O": 384}, "rms_displacement_along_one_axis_at_298_K_Å": {"K": 0.147, "Na": 0.165, "Co": 0.093, "N": 0.109, "O": 0.142}, "rms_displacement_along_one_axis_at_0_K_Å": {"K": 0.066, "Na": 0.08, "Co": 0.039, "N": 0.056, "O": 0.073}}, "ground_state": {"method": "r²SCAN+U", "program": "dft", "energy_above_hull_meV_per_atom": 99, "magnetic_order": "none"}, "notes_on_the_results": {"notes": ["The zone's boundary is listed only where a wave doubles the cell. The softest mode there has 45% of its kinetic energy on O, 20% on N, 19% on K and 16% on Co, and moves the atoms mostly across the wavevector."]}, "run_times": {"this_property": ["r²SCAN+U single point (22 atoms, 4×4×4 k-mesh): 12 s on 4 vCPUs (AMD EPYC).", "r²SCAN+U single point, 31 runs: from 8 s (22 atoms, 4×4×4 k-mesh) to 22 s (44 atoms, 32 k-points) on 16 vCPUs (AMD EPYC), summing to 8.5 min.", "r²SCAN+U DFPT permittivity and Born charges with their ground state (22 atoms, 4×4×4 k-mesh, further k-points of its own for the field's response): 20 s on 16 vCPUs (AMD EPYC).", "phonopy, phonon spectrum and thermal properties from given force constants (22 atoms): 5 s on 4 vCPUs (AMD EPYC).", "phonopy, phonon density of states from given force constants (22 atoms): 3 s on 4 vCPUs (AMD EPYC).", "phonopy, phonon dispersion from given force constants (22 atoms): 1 s on 4 vCPUs (AMD EPYC).", "Together these used 2.4 vCPU-hours."]}}